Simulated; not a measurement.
{"fragment": "cyclo[CCH2CHCHCCH2CHCH]", "formula": "C8H8", "face": "Rh(100)", "about": "Part of a network of reactions for the thermal atomic layer deposition of Rh on itself. The slab was cut from the crystal at rev-vdW-DF2's lattice (a = 3.811 Å), and is 7.6 Å thick, with its lowest 60% of atoms held. In rev-vdW-DF2 its surface energy is 14% above that of the lowest face that was tried, (111). In rev-vdW-DF2's tests of this slab with Cl, CO and an adatom, a finer k-mesh than the energies' moved an energy of adsorption by up to 0.01 eV (0.6%), a wider cell (where the site was the same) by 0.007 eV (0.4%), and more held layers by 0.02 eV (1.1%), where the percentages are of those energies' mean size.", "method": "Plane-wave PAW DFT. rev-vdW-DF2 made the structures and vibrations, from starts that learned potentials proposed, and r²SCAN+rVV10, optB88-vdW and RPBE are single points on those structures. optB88-vdW is close kin to rev-vdW-DF2, so their agreement shows little, and RPBE has no dispersion, so it binds large fragments too weakly. A star marks what is adsorbed. Each fragment is alone in its cell on a clean face, where a film that grows is crowded and rough. Energies are electronic, with no zero-point energy unless they say so. The slab is Rh80, with its lowest 48 atoms held, in a cell of 1.16 nm² by 25 Å, with a dipole correction. Its k-mesh is 2×2 shifted for structures and 3×3 for energies, which are extrapolated from a Gaussian smearing of 0.2 eV. Each energy had a search for lower electronic states. rev-vdW-DF2's also tested for a magnet, and the other methods have spin only where it found one. Free molecules and solids were relaxed in rev-vdW-DF2 too, in cells and meshes of their own, and each method has one cutoff for them and the slab. Atoms count as bonded within 1.22 times the sum of their covalent radii plus 0.1 Å, and hollows of different stacking aren't told apart. Wavenumbers are with the slab held still, so by the reduced mass the stretch of a bond to one of its atoms is too low, by up to about half where that atom is much the lighter.", "search": "The learned potential PET-MAD relaxed 112 starts, which were made by docking it at random sites. It then tried 96 changes to the lowest. Another learned potential relaxed 144 more starts. DFT relaxed 2 of the proposed structures.", "known_errors": ["Against 9 binding energies of H, O and small molecules on Ru, Rh and Ir, derived from measurements, the mean absolute error was 0.33 eV (29% of the mean size) in rev-vdW-DF2, 0.49 (43%) in r²SCAN+rVV10, 0.33 (29%) in optB88-vdW and 0.29 (25%) in RPBE. In rev-vdW-DF2, all of them were too strong. RPBE's error is mostly that of NH₃ and two alkanes, which it binds too weakly or not at all. In rev-vdW-DF2, 7 differences between them of over 0.2 eV (0.61 on average) were 25% off, and 100% had the right sign. So rev-vdW-DF2 missed our pass mark (0.2 eV and 25%, with differences under 50% off and 85% right in sign). Trends between faces are barely tested. No measured case had a halogen, a precursor or a large ligand, or was on Mo or a compound.", "A random 75 early fragments were searched again, about three times as hard and from another seed. In rev-vdW-DF2 that found a state over 0.1 eV lower (3% of a mean formation energy) in 6 of them, by at most 0.8 eV. The larger ones among them had had about 50 to 65 starts on PET-MAD, where later ones have 112."], "first_starts_that_became_something_else_on_PET-MAD": {"cyclo[CCCH2CHCHCCH2CH]* + H*": 10, "[CH]1[CH][C]2[CH2][CH][CH][C]2[CH2]1*": 9, "[C]1[CH][CH][CH2][C]2[CH][CH]2[CH2]1*": 4, "[C]1[CH][CH]2[CH2][C]2[CH][CH][CH2]1*": 3, "others": 11}, "formation_energy_eV": {"reaction": "8 CH4(g) → cyclo[CCH2CHCHCCH2CHCH]* + 12 H2(g)", "rev-vdW-DF2": 6.53, "r²SCAN+rVV10": 7.22, "optB88-vdW": 6.68, "RPBE": 9.72, "range": "3.19 eV, 42% of their mean size (0.69 eV without RPBE)", "signs": "agree"}, "in_rev-vdW-DF2": {"bonded": "C to 2 Rh (×2); C to 1 Rh (×4)", "bonds_to_the_slab_Å": {"C1–Rh(s)": [2.01, 2.06], "C2–Rh(s)": [2.25], "C4–Rh(s)": [2.17], "C9–Rh(s)": [2.01, 2.06], "C10–Rh(s)": [2.25], "C12–Rh(s)": [2.17]}, "own_bonds_Å": {"C1–C2": 1.48, "C2–C4": 1.43, "C4–C6": 1.53, "C6–C9": 1.53, "C9–C10": 1.48, "C10–C12": 1.43, "C1–C14": 1.53, "C12–C14": 1.53}, "bader_charge_e": -0.41, "bader_charges_e": {"C1": -0.19, "C2": -0.11, "C4": -0.07, "C6": 0.04, "C9": -0.19, "C10": -0.11, "C12": -0.07, "C14": 0.04}, "work_function_eV": {"clean": 5.37, "with_it": 4.38}, "d_band_centre_of_the_bonded_atoms_when_clean_eV": -1.69, "largest_move_of_a_slab_atom_Å": 0.22, "wavenumbers_cm-1": "143 163 176 227 261 313 327 377 385 390 446 486 508 595 666 672 719 729 817 818 855 882 889 931 949 993 1030 1074 1102 1108 1137 1160 1223 1227 1275 1283 1342 1343 1382 1395 2856 2860 2872 2874 2905 2908 3027 3028", "poses_and_their_eV_above_it_on_the_structures_mesh": [["C to 2 Rh (×2); C to 1 Rh (×4)", 0.0], ["C to 2 Rh (×4); H to 1 Rh (×2); C to 1 Rh (×2)", 0.69]], "structure_Å": "C1 0.00 0.00 1.54; C2 -0.30 -1.40 1.91; H3 0.52 -2.05 2.26; C4 -1.64 -1.78 2.26; H5 -1.77 -2.69 2.85; C6 -2.67 -0.69 2.55; H7 -2.48 -0.29 3.57; H8 -3.67 -1.15 2.59; C9 -2.70 0.46 1.53; C10 -2.39 1.86 1.91; H11 -3.22 2.50 2.25; C12 -1.06 2.23 2.26; H13 -0.93 3.15 2.85; C14 -0.03 1.14 2.55; H15 0.97 1.60 2.60; H16 -0.22 0.74 3.57; Rh(s) -1.35 0.23 0.00; Rh(s) 1.33 0.21 0.04; Rh(s) -1.38 -2.42 0.21; Rh(s) -4.02 0.25 0.04; Rh(s) -1.32 2.88 0.21"}, "run_times": ["a search for a fragment's poses with the learned potential PET-MAD (96 atoms): 851 s on 16 vCPUs (Intel Xeon).", "relaxations with a learned potential, and not DFT (96 atoms): 23 s on one shared H100.", "rev-vdW-DF2 relaxation of a slab, 3 runs (80 to 96 atoms): 67 to 294 s each on 16 vCPUs (Intel Xeon).", "rev-vdW-DF2 single point on a slab, with a search for lower electronic states, 3 runs (80 to 96 atoms): 36 to 798 s each on 16 vCPUs (AMD EPYC, Intel Xeon).", "r²SCAN+rVV10 single point on a slab, with a search for lower electronic states, 2 runs (80 to 96 atoms): 157 to 224 s each on 16 vCPUs (AMD EPYC).", "optB88-vdW single point on a slab, with a search for lower electronic states, 2 runs (80 to 96 atoms): 103 to 129 s each on 16 vCPUs (Intel Xeon).", "RPBE single point on a slab, with a search for lower electronic states, 2 runs (80 to 96 atoms): 75 to 153 s each on 16 vCPUs (Intel Xeon).", "rev-vdW-DF2 force constants of an adsorbate by finite differences in the DFT code, 3 runs (96 atoms): 661 to 864 s each on 16 vCPUs (AMD EPYC)."]}